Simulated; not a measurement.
{"formula": "GaAsO4", "space_group": "P3_121", "property": "the elastic constants, and the bulk, shear and Young's moduli, in HSE06+D3", "method": {"name": "small strains in HSE06, starting from the crystal as relaxed in HSE06+D3", "program": "dft", "run_in": "HSE06+D3", "as_run": ["The DFT code strained the relaxed crystal in HSE06+D3. Its stresses are corrected for a coarse k-mesh by runs of r²SCAN+rVV10."], "by_quantity": ["bulk modulus: HSE06+D3, Hill's mean"], "in_general": "The crystal is relaxed in HSE06, with D3 dispersion if its ground state is in HSE06+D3 or has layers, chains or molecules, and strained slightly along each independent direction, in its magnetic order. Each cell's atoms are relaxed on a coarse k-mesh, and r²SCAN's change of stress on a fine one corrects for that, except in magnetic, correlated or nearly gapless insulators. The moduli are Hill's means at 0 K. The DFT code relaxes the crystal and each strained cell's atoms, and gives the stresses. Our own scripts combine them and fit the constants."}, "notes": ["The DFT code strained the relaxed crystal in HSE06+D3. Its stresses are corrected for a coarse k-mesh by runs of r²SCAN+rVV10."], "values": {"bulk_modulus_in_HSE06+D3_in_GPa": 38, "shear_modulus_in_HSE06+D3_in_GPa": 24, "Young's_modulus_in_HSE06+D3_in_GPa": 59}, "structure": {"cell": {"a": 4.97, "c": 11.389}, "sites": [["Ga", "3a", 0.4497, 0, "1/3"], ["As", "3b", 0.4474, 0, "5/6"], ["O", "6c", 0.0784, 0.6808, 0.2834], ["O", "6c", 0.0995, 0.7039, 0.7951]], "relaxed_in": "HSE06+D3", "starting_structure": "a measured one from the Crystallography Open Database"}, "notes_on_the_results": {"notes": ["Elastic constants in GPa (atoms relaxed under strains of about 1%, x along a and y in the plane of a and b): C₁₁ = 56.7, C₁₂ = 22.1, C₁₃ = 24.5, C₃₃ = 101, C₄₄ = 29.9, C₁₄ = −1.2.", "A polycrystal, by Hill's mean: bulk modulus 38.3 GPa, shear modulus 23.9 GPa, Young's modulus 59.4 GPa, Poisson's ratio 0.24.", "Held at the hybrid's lattice and not its own, and with its atoms relaxed, r²SCAN+rVV10 gives a bulk modulus of 38.0 GPa and a shear modulus of 22.5 GPa."]}, "run_times": {"this_calculation": ["r²SCAN+rVV10 relaxation in a fixed cell for the elastic constants, 5 runs (18 atoms, 72 k-points): from 21 s to 62 s (both of those: 6 steps) on 16 vCPUs, summing to 3.0 min.", "HSE06+D3 relaxation in a fixed cell for the elastic constants, 4 runs (18 atoms, 36 k-points, 3 steps): 23 to 30 s each on 16 vCPUs (AMD EPYC), summing to 1.8 min.", "r²SCAN+rVV10 single point for the elastic constants, 8 runs (18 atoms): from 10 s (36 k-points) to 32 s (72 k-points) on 4 vCPUs, summing to 3.0 min.", "Together these used 89 vCPU-minutes."]}}